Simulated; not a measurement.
{"formula": "Mg2Sn", "space_group": "Fm-3m", "property": "elastic stiffness", "method": {"name": "r²SCAN, from the stresses under strains of about 1% with the atoms relaxed, at 0 K", "program": "dft", "known_error": "In our tests of r²SCAN on semiconductors and insulators without moments, the bulk modulus was typically 6% from the measured one (167 crystals), and the shear modulus 4%, mostly too high (57)."}, "notes": ["The constants are the independent ones, in Voigt's notation.", "The first three moduli are a polycrystal's, as Hill's means of Reuss's and Voigt's bounds, and they give the sound speeds and the Debye temperature. The hydrostatic bulk modulus is a single crystal's, in the limit of zero pressure. The minimum conductivity is Cahill's estimate of what vibrations alone would carry in the same solid fully disordered, at high temperature, and isn't the crystal's.", "An elastically stable crystal can still have unstable vibrations.", "The values leave out spin–orbit coupling.", "The remaining notes are on the crystal's structure and ground state.", "With spin–orbit coupling a gap in r²SCAN is usually too narrow, so it needn't be nearer the real one than the gap without."], "caution": "The crystal's structure or ground state is in some doubt; see the notes after the results.", "values": {"bulk_modulus_GPa": 46.1, "shear_modulus_GPa": 36.5, "young_modulus_GPa": 86.6, "poisson_ratio": 0.19, "elastically_stable": true, "elastic_constants_GPa": {"C11": 88.5, "C12": 24.9, "C44": 40.0}, "density_g_per_cm3": 3.6, "hydrostatic_bulk_modulus_GPa": 46.1, "bulk_modulus_bounds_GPa": [46.1, 46.1], "shear_modulus_bounds_GPa": [36.2, 36.7], "universal_anisotropy_index": 0.07, "bulk_over_shear_modulus": 1.26, "young_moduli_along_x_y_z_GPa": [77.6, 77.6, 77.6], "linear_compressibilities_along_x_y_z_per_TPa": [7.23, 7.23, 7.23], "longitudinal_sound_speed_km_per_s": 5.13, "transverse_sound_speed_km_per_s": 3.18, "mean_sound_speed_km_per_s": 3.51, "debye_temperature_K": 354, "minimum_lattice_thermal_conductivity_W_per_m_K": 0.73}, "measured": ["The measured bulk modulus is 41.3 GPa (quoted by Jin et al., RSC Advances, 2016).", "The measured isotropic shear modulus is 34.2 GPa (quoted by Jin et al., RSC Advances, 2016).", "The measured Debye temperature is 340 K (quoted by Chernatynskiy and Phillpot, Physical Review B, 2015).", "The measured elastic constants are C₁₁ = 82.4 GPa, C₁₂ = 20.8 GPa and C₄₄ = 36.6 GPa (quoted by Jin et al., RSC Advances, 2016).", "Crystals usually soften as they warm, so a modulus that is measured at room temperature tends to lie below the true one at 0 K.", "Measured: C11 82.4 GPa.", "Measured: C11 82 GPa.", "Measured: C12 20.8 GPa.", "Measured: C44 36.6 GPa.", "Measured: Debye temperature 340 K (from elastic constants, from measured elastic constants).", "Measured: Debye temperature 240 K (300 K).", "Measured: bulk modulus 41 GPa.", "Measured: density 3.53 g/cm³ (298 K).", "Measured: density 3.53 g/cm³ (antifluorite).", "Measured: shear modulus 34.2 GPa (Voigt average from measured stiffnesses)."], "structure": {"cell": {"a": 6.761}, "sites": [["Mg", "8c", 0.25, 0.25, 0.25], ["Sn", "4a", 0, 0, 0]], "relaxed_in": "r²SCAN", "starting_structure": "a measured one from the Crystallography Open Database"}, "ground_state": {"method": "r²SCAN", "program": "dft", "energy_above_hull_meV_per_atom": 0, "magnetic_order": "none"}, "notes_on_the_results": {"notes": ["The remaining notes are on the crystal's structure and ground state.", "In r²SCAN, a gap as narrow as this crystal's is often half the real one, or less."]}, "run_times": {"this_property": ["r²SCAN relaxation in a fixed cell for the elastic constants, 2 runs (3 atoms, 16×16×16 k-mesh, 3 steps): 10 to 18 s each on 16 vCPUs (AMD EPYC)."]}}